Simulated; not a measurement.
{"formula": "RbK3Ag2As2", "space_group": "Pm", "property": "effective masses", "method": {"name": "r²SCAN+rVV10 without spin–orbit coupling or phonons, as the bare bands' conductivity masses, averaged over each edge's carriers at 300 K", "program": "The DFT code and BoltzTraP2 26.3.1", "known_error": "We have no test on bands as narrow as its holes', whose masses depend strongly on the functional, and whose real carriers often hop as small polarons, while in our tests the electrons' masses of 12 semiconductors were 8% off HSE06's."}, "notes": ["A carrier's mass is the harmonic mean over directions.", "The distance to the next band is the least at one k-point, among the states within 0.1 eV of the edge.", "Coordinates of k are in the reciprocal axes of the conventional cell.", "The remaining notes are on the crystal's structure and ground state.", "The gap in r²SCAN+rVV10 is typically 20 to 30% too narrow, by our tests."], "structure": {"cell": {"a": 6.308, "b": 5.987, "c": 6.486, "beta": 103.45}, "sites": [["Rb", "1a", 0, 0, 0], ["K", "1a", 0.3471, 0, 0.6624], ["K", "1b", 0.0704, 0.5, 0.3688], ["K", "1b", 0.7254, 0.5, 0.7066], ["Ag", "2c", 0.5382, 0.2505, 0.1858], ["As", "1a", 0.7883, 0, 0.451], ["As", "1b", 0.2848, 0.5, 0.9226]], "relaxed_in": "r²SCAN+rVV10", "starting_structure": "a calculated one from the Open Quantum Materials Database"}, "values": {"electron_mass_mₑ": 0.41, "electron_masses_by_direction_mₑ": {"along b": 0.21, "at 9° from [10−1]": 0.63, "at 7° from [101]": 0.98}, "electron_density_of_states_mass_mₑ": 0.5, "effective_density_of_conduction_states_at_300_K_per_cm3": 8.9e+18, "conduction_bottom_at": "Γ", "distance_to_the_next_conduction_band_eV": 0.17, "hole_mass_mₑ": 3.5, "hole_masses_by_direction_mₑ": {"at 7° from [101]": 2.7, "along b": 2.9, "at 8° from [10−1]": 6.5}, "hole_density_of_states_mass_mₑ": 4.2, "effective_density_of_valence_states_at_300_K_per_cm3": 2.2e+20, "valence_top_at": "zone-boundary point k = (0.5, 0, −0.5)", "distance_to_the_next_valence_band_eV": 0.23}, "ground_state": {"method": "r²SCAN+rVV10", "program": "dft", "energy_above_hull_meV_per_atom": 4, "magnetic_order": "none"}, "run_times": {"this_property": ["r²SCAN+rVV10 single point with band energies, 5 runs (8 atoms, 36 k-points): from 9 s (bands at 259 k-points) to 38 s (bands at 296 k-points) on 16 vCPUs, summing to 1.8 min.", "r²SCAN+rVV10 single point with band energies (8 atoms, 36 k-points, bands at 21 k-points): 24 s on 4 vCPUs (Intel Xeon).", "BoltzTraP2, band interpolation and Boltzmann transport (8 atoms, 6 bands, 611 irreducible k-points): 28 s on 4 vCPUs (Intel Xeon).", "Together these used 33 vCPU-minutes."]}}